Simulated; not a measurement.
{"formula": "Ba4ScWReO12", "space_group": "R3m", "property": "effective masses", "method": {"name": "r²SCAN without spin–orbit coupling or phonons, as the bare bands' conductivity masses, averaged over each edge's carriers at 300 K", "program": "The DFT code and BoltzTraP2 26.3.1", "known_error": "We have no test on bands as narrow as its holes', whose masses depend strongly on the functional, and whose real carriers often hop as small polarons, while in our tests the electrons' masses of 12 semiconductors were 8% off HSE06's."}, "notes": ["A carrier's mass is the harmonic mean over directions.", "The distance to the next band is the least at one k-point, among the states within 0.1 eV of the edge.", "Spin–orbit coupling on its heavy atoms can change the masses markedly.", "Values are capped at 50 mₑ. A heavier mass is only rough, and the interpolation's noise can make it far too light.", "Coordinates of k are in the reciprocal axes of the conventional cell.", "The remaining notes are on the crystal's structure and ground state.", "The gap in r²SCAN is typically 20 to 30% too narrow, by our tests."], "caution": "Some of these results are doubtful; see the notes after them.", "structure": {"cell": {"a": 5.762, "c": 27.942}, "sites": [["Ba", "3a", 0, 0, 0], ["Ba", "3a", 0, 0, 0.155], ["Ba", "3a", 0, 0, 0.4201], ["Ba", "3a", 0, 0, 0.5817], ["Sc", "3a", 0, 0, 0.2913], ["W", "3a", 0, 0, 0.7109], ["Re", "3a", 0, 0, 0.8697], ["O", "9b", 0.1565, 0.8435, 0.9124], ["O", "9b", 0.1591, 0.8409, 0.744], ["O", "9b", 0.1733, 0.8267, 0.3319], ["O", "9b", 0.1781, 0.8219, 0.5027]], "relaxed_in": "r²SCAN", "starting_structure": "a calculated one from the Materials Project"}, "values": {"electron_mass_mₑ": 2.4, "electron_masses_by_direction_mₑ": {"in the ab plane": 1.6, "along c": "over 50"}, "electron_density_of_states_mass_mₑ": 8.9, "effective_density_of_conduction_states_at_300_K_per_cm3": 6.7e+20, "conduction_bottom_at": "zone-boundary point k = (0, 0.5, 1)", "distance_to_the_next_conduction_band_eV": 0.11, "hole_mass_mₑ": 4.3, "hole_masses_by_direction_mₑ": {"in the ab plane": 3.1, "along c": 19}, "hole_density_of_states_mass_mₑ": 8.3, "effective_density_of_valence_states_at_300_K_per_cm3": 6e+20, "valence_top_at": "Γ", "distance_to_the_next_valence_band_eV": 0.0}, "ground_state": {"method": "r²SCAN", "program": "dft", "energy_above_hull_meV_per_atom": 0, "magnetic_order": "none"}, "notes_on_the_results": {"notes": ["Electrons, whose edge lies at the zone-boundary point k = (0, 0.5, 1): 1.58 mₑ in the ab plane and 120 along c, with a harmonic mean of 2.36. Their density-of-states mass, with all bands and valleys, is 8.89 mₑ. At the edge's own wavevector, the next band lies 0.47 eV higher. Among the states within 0.1 eV of the edge, that vertical distance falls to about 0.11 eV.", "HSE06 puts the conduction bottom at zone-boundary point k = (0.5, 0, 0.5), so the electrons' masses may differ from these."]}, "run_times": {"this_property": ["r²SCAN single point with band energies, 2 runs (19 atoms, 32 k-points): 12 s (bands at 1 k-point) and 21 s (bands at 28 k-points) on 4 vCPUs (Intel Xeon).", "r²SCAN single point with band energies, 4 runs (19 atoms, 32 k-points): from 33 s (bands at 180 k-points) to 80 s (bands at 320 k-points) on 16 vCPUs (Intel Xeon), summing to 3.5 min.", "BoltzTraP2, band interpolation and Boltzmann transport (19 atoms, 9 bands, 427 irreducible k-points): 6 s on 4 vCPUs (AMD EPYC).", "Together these used 59 vCPU-minutes."]}}